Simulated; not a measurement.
{"formula": "Li2CoCl4", "space_group": "P2/m", "property": "refractive index and optical absorption", "method": {"name": "r²SCAN+U by independent particles, moved to HSE06's gap, without excitons, local fields, phonons or spin–orbit coupling", "program": "dft", "known_error": "We have no test on magnets, and in our tests on 54 other crystals with direct gaps over 1.2 eV, it missed the refractive index measured below the gap by 3% on average."}, "notes": ["In a magnet one shift for all transitions is crude, and those within an ion's own shell, which colour many such crystals, are missing.", "The onsets share the error of HSE06's gap. In our tests on 44 magnetic insulators of 3d metals, HSE06 missed the measured gap, mostly an edge of absorption, by 0.7 eV on average, and was usually too wide.", "The remaining notes are on the crystal's structure and ground state.", "In our tests on five chlorides and bromides, the gap in r²SCAN with a U was up to 1.5 eV too narrow.", "r²SCAN+U can choose the wrong magnetic order, or give one to a crystal that really has none.", "With a U, an order of the d orbitals can distort a crystal far more than it really does."], "structure": {"cell": {"a": 6.261, "b": 3.597, "c": 6.296, "beta": 109.55}, "sites": [["Li", "1a", 0, 0, 0], ["Li", "1g", 0.5, 0, 0.5], ["Co", "1e", 0.5, 0.5, 0], ["Cl", "2m", 0.2692, 0, 0.7669], ["Cl", "2n", 0.2608, 0.5, 0.2391]], "relaxed_in": "r²SCAN+U (U = 2.3 eV on Co)", "starting_structure": "a calculated one from the Materials Project"}, "values": {"refractive_index_at_long_wavelengths": 1.76, "electronic_permittivity": 3.09, "refractive_index_at_589_nm": 1.78, "refractive_index_at_589_nm_by_polarisation": {"at 52° from c": 1.77, "at 32° from a": 1.78, "along b": 1.8}, "birefringence_at_long_wavelengths": 0.025, "birefringence_at_589_nm": 0.027, "abbe_number": 43, "onset_of_direct_absorption_at_1_per_μm_eV": 4.84, "onset_above_band_gap_eV": 0.5, "onset_of_direct_absorption_at_10_per_μm_eV": 5.85, "direct_absorption_at_589_nm_per_μm": 0, "efficiency_of_an_ideal_solar_cell_0.5_μm_thick_by_direct_absorption_percent": 0.0}, "ground_state": {"method": "r²SCAN+U", "program": "dft", "energy_above_hull_meV_per_atom": 0, "magnetic_order": "antiferromagnetic"}, "notes_on_the_results": {"notes": ["Every transition is moved up by 1.09 eV, which makes the least direct gap 4.41 eV, as in HSE06. The band gap in HSE06 is 4.34 eV, and without phonons nothing is absorbed between the two.", "The transition across r²SCAN+U's least direct gap is forbidden or nearly so: its Kane energy 2|p|²/m is under 0.01 eV. The first transition at that point whose mean Kane energy is 1 eV or more lies 2.45 eV higher.", "Direct absorption that is under 1 per μm, but can still matter in a thick piece, begins at the least direct gap of 4.41 eV.", "Some polarisation reaches 1 per μm at 4.77 eV, and at 5.14 eV all of them do, a spread of 0.37 eV. The first polarisation lies along b and the last at 5° from c, 90° apart.", "Up to 11 eV, the mean ε₂, smoothed, has peaks of 1.3 at 6.0 eV and 1.1 at 6.9 eV.", "The remaining notes are on the crystal's structure and ground state.", "The crystal's structure is within 0.1 Å of space group Cmmm.", "The crystal's relaxation began in space group Cmmm with 7 atoms in the primitive cell, and didn't keep that symmetry."]}, "run_times": {"this_property": ["HSE06 single point with band energies (14 atoms, 30 k-points, bands at 8 k-points, spin-polarised): 55 s on 16 vCPUs (AMD EPYC).", "r²SCAN+U single point with independent-particle optics, 2 runs (14 atoms, 144 k-points, spin-polarised): 26 s (1 k-point for the optics, 36 empty bands) and 5.2 min (63 empty bands) on 16 vCPUs (AMD EPYC).", "Together these used 1.7 vCPU-hours."]}}